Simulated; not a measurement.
{"formula": "Y3AlC3", "space_group": "Pmma", "property": "surface energy and work function", "of": {"face": "(0 0 1)", "terminations": ["Al, with Al at 0.13 Å beneath it as cut", "2 Y, with C at 0.10 Å beneath it as cut"]}, "method": {"name": "r²SCAN+rVV10 on a slab", "program": "dft", "known_error": "In our r²SCAN tests, work functions were 0.2 eV too low on average and up to 0.7 (37 faces of 16 crystals), and five elements' mean surface energies within 21% of measurement; compounds' are untested."}, "notes": ["The surface stress is rough: in our test on one face of a metal, it went from 0.8 to 1.9 N/m with the mesh and the thickness.", "Layers, chains or molecules can stay where the learned potential left them, with forces under the limit, so the outer atoms' moves are unsure.", "The cut breaks 4.0 Al–C (2.01 Å) bonds per nm², for the two new faces together.", "The slab's two sides differ, so its energy and stress are their means, and any pair of numbers is in the order of the terminations.", "The slab is bare and stoichiometric. A learned potential (PET-OMat) chose its cut and starting positions, from which r²SCAN+rVV10 relaxed it, with its middle held. A reconstruction may have been missed, and no other thickness was tried."], "structure": {"cell": {"a": 7.03, "b": 3.566, "c": 9.96}, "sites": [["Y", "2e", 0.25, 0, 0.0426], ["Y", "4j", 0.0089, 0.5, 0.3013], ["Al", "2e", 0.25, 0, 0.4934], ["C", "2e", 0.25, 0, 0.2915], ["C", "4j", 0.0087, 0.5, 0.9343]], "relaxed_in": "r²SCAN+rVV10", "starting_structure": "a calculated one from the Materials Project", "slab": {"atoms": 28, "thickness_A": 19.9, "surface_cell": {"a": 3.57, "b": 7.03, "gamma": 90.0}}}, "values": {"mean_surface_energy_J_per_m2": 1.73, "work_function_eV": [4.39, 3.22], "mean_tensile_surface_stress_averaged_over_directions_N_per_m": 0.8, "outer_atoms_move_out_from_slab_middle_A": [{"Al": -0.19}, {"Y": -0.03}]}, "ground_state": {"method": "r²SCAN+rVV10", "program": "dft", "energy_above_hull_meV_per_atom": 0, "magnetic_order": "none"}, "notes_on_the_results": {"notes": ["Another cut of this face gives 1.67 J/m², as the mean of its two sides."]}, "run_times": {"this_property": ["The learned potential PET-OMat, first guess at the structure, which DFT may not use (14 atoms): 9 s on 4 vCPUs (Intel Xeon).", "The learned potential PET-OMat, screening and relaxations of candidate slabs, 4 runs: from 72 s (at most 112 atoms, 1 face) to 7.0 min (at most 112 atoms, 14 faces) on 16 vCPUs, summing to 11 min.", "r²SCAN+rVV10 relaxation in a fixed cell, 4 runs (cell with vacuum): from 38 s (28 atoms, 66 k-points, 5 steps) to 66 s (70 atoms, 16 k-points, 7 steps) on 16 vCPUs (AMD EPYC), summing to 3.5 min.", "r²SCAN+rVV10 single point, 5 runs: from 19 s (14 atoms, 896 k-points) to 84 s (70 atoms, 36 k-points, cell with vacuum) on 16 vCPUs (AMD EPYC), summing to 3.9 min.", "r²SCAN+rVV10 single point (14 atoms, 936 k-points): 72 s on 4 vCPUs (AMD EPYC).", "r²SCAN+rVV10 single point (14 atoms, 960 k-points): 3 s on one H100 GPU.", "Together these used 5.1 vCPU-hours and 3 s of an H100.", "These runs were for 4 cuts of its faces together."]}}